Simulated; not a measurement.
{"formula": "BaV10O15", "space_group": "Cmce", "property": "surface energy and band edges", "of": {"face": "(1 1 1)", "terminations": ["O (out of VO2), with VO at 0.59 Å beneath it as cut", "O, with VO (out of VO2) at 0.32 Å and O at 0.53 Å beneath it as cut"]}, "method": {"name": "r²SCAN+U (U = 1 eV on V) on a slab", "program": "dft"}, "notes": ["The cut isn't flat, but goes round some atoms.", "The cut breaks 14.9 V–O (2.00 to 2.07 Å), 10.6 Ba–O (2.84 to 3.03 Å) and 1.1 V–V (2.51 Å) bonds per nm², for the two new faces together.", "The slab's two sides differ, so its energy and stress are their means, and any pair of numbers is in the order of the terminations.", "In the slab, the orbitals that have a U started from the crystal's own filling. The free atoms were slightly shaken. The outer ions' other fillings weren't searched, and one may lie lower.", "The slab is bare and stoichiometric. A learned potential (PET-OMat) chose its cut and starting positions, from which r²SCAN+U relaxed it, with its middle held.", "The remaining notes are on the crystal's structure and ground state.", "In our tests on oxides, the gap in r²SCAN with a U missed measured ones by 0.5 eV on average, and was about as often too wide as too narrow.", "r²SCAN+U can choose the wrong magnetic order, or give one to a crystal that really has none."], "caution": "Some of these results are doubtful; see the notes after them.", "values": {"mean_surface_energy_J_per_m2": null, "ionisation_energy_eV": null, "electron_affinity_eV": null}, "structure": {"cell": {"a": 11.58, "b": 10.174, "c": 9.547}, "sites": [["Ba", "4a", 0, 0, 0], ["V", "8f", 0, 0.1773, 0.3687], ["V", "16g", 0.1248, 0.0861, 0.6416], ["V", "16g", 0.2442, 0.166, 0.1186], ["O", "4b", 0.5, 0, 0], ["O", "8d", 0.2601, 0, 0], ["O", "8e", 0.25, 0.3223, 0.25], ["O", "8f", 0, 0.1573, 0.7542], ["O", "16g", 0.123, 0.2381, 0.5032], ["O", "16g", 0.1258, 0.0866, 0.2578]], "relaxed_in": "r²SCAN+U (U = 1 eV on V)", "starting_structure": "a measured one from the Crystallography Open Database", "slab": {"atoms": 104, "thickness_A": 12.0, "surface_cell": {"a": 7.69, "b": 12.28, "gamma": 85.4}}}, "ground_state": {"method": "r²SCAN+U", "program": "dft", "energy_above_hull_meV_per_atom": 0, "magnetic_order": "antiferromagnetic", "kind_of_order_is_decided_in_this_method": false}, "notes_on_the_results": {"notes": ["The slab, or the cell that it's set against, may not have kept the crystal's state of spins and orbitals. So its figures are unreliable, and none is given as a value.", "The remaining notes are on the crystal's structure and ground state.", "The magnetic order is undecided, since the lowest states are too close to rank with confidence.", "In its magnetic order, a distortion strains the crystal by up to 0.3% and shifts atoms by up to 0.01 Å, which is averaged out in the structure that is given."], "on_the_method": {"known_error": "None applies, since it gives no value."}}, "run_times": {"this_property": ["The learned potential PET-OMat, first guess at the structure, which DFT may not use (52 atoms): 10 s on 4 vCPUs (AMD EPYC).", "The learned potential PET-OMat, screening and relaxations of candidate slabs, 6 runs: from 7 s (at most 96 atoms) to 8.6 min (at most 200 atoms, 12 faces) on 16 vCPUs, summing to 13 min.", "r²SCAN+U single point, 7 runs (spin-polarised): from 8.5 min (52 atoms, 440 k-points) to 73 min (156 atoms, 40 k-points, cell with vacuum) on 32 vCPUs, summing to 4.4 h.", "r²SCAN+U single point, 7 runs (spin-polarised): from 94 s (52 atoms, 60 k-points) to 4.8 min (104 atoms, 16 k-points, cell with vacuum) on 16 vCPUs (AMD EPYC), summing to 22 min.", "r²SCAN+U relaxation in a fixed cell, 7 runs (spin-polarised): from 4.3 min (52 atoms, 60 k-points, 5 steps) to 32 min (104 atoms, 6 k-points, cell with vacuum, 28 steps) on 16 vCPUs (AMD EPYC), summing to 97 min.", "r²SCAN+U single point with band energies, 2 runs (52 atoms, bands at 1 k-point, spin-polarised): 39 s (16 k-points) and 64 s (45 k-points) on 16 vCPUs (AMD EPYC).", "HSE06 single point with band energies (52 atoms, 16 k-points, bands at 5 k-points, spin-polarised): 5.2 min on 32 vCPUs (AMD EPYC).", "Together these used 180 vCPU-hours.", "These runs were for 4 cuts of its faces together."]}}